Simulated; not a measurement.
{"formula": "Ba3Fe2ZrO9", "space_group": "P-3m1", "property": "plasma frequency and Fermi velocity", "method": {"name": "r²SCAN+U (U = 2.5 eV on Fe)", "program": "The DFT code and BoltzTraP2 26.3.1", "known_error": "In our tests on 28 metals, its plasma frequencies missed the measured ones by 13% in the median and were mostly too high, most of all in the magnets Fe and FeSn, at 1.7 and 2.6 times the measured."}, "notes": ["BoltzTraP2 interpolated the bands from 2206 irreducible k-points. The sums over the Fermi surface are at 300 K, without spin–orbit coupling. The plasma frequency is Drude's, unscreened. All electrons are taken to have one mean free path λ, which isn't calculated. Correlations that make electrons heavier are left out.", "These figures depend on the U, and this method can leave a real Mott insulator metallic.", "These are the figures of the magnetic order that is given, and can change much with that order.", "The remaining notes are on the crystal's structure and ground state.", "r²SCAN+U can choose the wrong magnetic order, or give one to a crystal that really has none."], "caution": "Some of these results are doubtful; see the notes after them.", "values": {"plasma_frequency_eV": 1.37, "rms_fermi_velocity_1e5_m_per_s": 3.35, "resistivity_times_mean_free_path_1e-16_ohm_m2": 96.8, "lowest_plasma_frequency_eV": 1.3, "highest_plasma_frequency_eV": 1.41, "resistivity_times_mean_free_path_along_best_axis_1e-16_ohm_m2": 92.2, "resistivity_times_mean_free_path_along_worst_axis_1e-16_ohm_m2": 108, "spin_polarisation_of_current_percent": 100}, "structure": {"cell": {"a": 5.709, "c": 6.993}, "sites": [["Ba", "1a", 0, 0, 0], ["Ba", "2d", "1/3", "2/3", 0.3249], ["Fe", "2d", "1/3", "2/3", 0.8351], ["Zr", "1b", 0, 0, 0.5], ["O", "3e", 0.5, 0, 0], ["O", "6i", 0.1718, 0.8282, 0.6742]], "relaxed_in": "r²SCAN+U (U = 2.5 eV on Fe)", "starting_structure": "a calculated one from the Alexandria database"}, "ground_state": {"method": "r²SCAN+U", "program": "dft", "energy_above_hull_meV_per_atom": 41, "magnetic_order": "ferromagnetic"}, "notes_on_the_results": {"notes": ["The plasma frequency is 1.41 eV in the ab plane and 1.30 along c, with a root mean square of 1.37.", "The resistivity times λ is 92.2 × 10⁻¹⁶ Ω m² in the ab plane and 108 along c, with a harmonic mean of 96.8.", "The mean plasma frequency is 1.37 eV for the majority spin and 0.04 eV for the minority spin, which add in squares. In these sums the two spins have 0.08 and 0.00 states per eV and atom. With one relaxation time, the current's spin polarisation is 100%, in favour of the majority spin.", "In this method it has few carriers, whose number rests on a slight overlap of the bands, so these figures are only rough.", "The remaining notes are on the crystal's structure and ground state.", "The Fe ions lie on a symmetry axis and, by a rough count from the net moment, may have their d level partly filled, and no run started from a Jahn–Teller distortion that alternates from ion to ion. So r²SCAN+U could have missed a gap that needs such a distortion, or an order of the orbitals or charges.", "The crystal comes out as a metal with its U, which suits insulators: a U favours moments, and an order of charges or orbitals that would open a gap can be missed."]}, "run_times": {"this_property": ["r²SCAN+U single point with band energies, 13 runs (15 atoms, 486 k-points, spin-polarised): from 22 s (bands at 55 k-points) to 47 s (bands at 552 k-points) on 16 vCPUs (AMD EPYC), summing to 7.8 min.", "BoltzTraP2, band interpolation and Boltzmann transport, 5 runs (15 atoms, 11 bands): from 3 s (55 irreducible k-points) to 37 s (2,206 irreducible k-points) on 4 vCPUs (AMD EPYC), summing to 60 s.", "Together these used 2.1 vCPU-hours."]}}